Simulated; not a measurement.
{"formula": "Na2YMoO4(PO4)", "space_group": "Ibca", "property": "surface energy and band edges", "of": {"face": "(0 0 1)", "termination": "2 O, with Mo at 0.96 Å beneath it as cut"}, "method": {"name": "r²SCAN on a slab, with HSE06 for the band edges that are marked so", "program": "dft", "known_error": "In our tests on ten faces, ionisation energies were on average 0.4 eV off in HSE06 and 0.8 in r²SCAN, and up to 1.1 and 1.7 too low (MgO), and seven faces' affinities 0.3 and 0.4 eV off on average, and up to 0.9 and 1.2; the surface energy is untested."}, "notes": ["The cut breaks 9.6 Na–O (2.27 Å) bonds per nm², for the two new faces together.", "The slab is bare and stoichiometric. A learned potential (PET-OMat) chose its cut and starting positions, from which r²SCAN relaxed it, with its middle held. A reconstruction may have been missed.", "The remaining notes are on the crystal's structure and ground state.", "In a wide-gap oxide of Ti, V, Nb, Ta, Mo or W, the gap in r²SCAN is typically 0 to 15% below the measured edge of absorption, by our tests."], "structure": {"cell": {"a": 6.89, "b": 12.099, "c": 17.914}, "sites": [["Na", "16f", 0.0089, 0.0515, 0.154], ["Y", "8d", 0.25, 0.3212, 0], ["Mo", "8e", 0, 0.25, 0.3212], ["P", "8d", 0.25, 0.0684, 0], ["O", "16f", 0.0377, 0.1302, 0.7679], ["O", "16f", 0.075, 0.1474, 0.0075], ["O", "16f", 0.2088, 0.2276, 0.378], ["O", "16f", 0.2384, 0.0072, 0.5686]], "relaxed_in": "r²SCAN", "starting_structure": "a calculated one from the Materials Project", "slab": {"atoms": 156, "thickness_A": 26.9, "surface_cell": {"a": 6.89, "b": 12.1, "gamma": 90.0}}}, "values": {"surface_energy_J_per_m2": 0.36, "ionisation_energy_eV": 7.89, "electron_affinity_eV": 3.25, "ionisation_energy_hse06_eV": 8.68, "electron_affinity_hse06_eV": 2.93, "gap_at_face_eV": 4.64, "tensile_surface_stress_averaged_over_directions_N_per_m": 0.0, "outer_atoms_move_out_from_slab_middle_A": {"O": -0.06}}, "ground_state": {"method": "r²SCAN", "program": "dft", "energy_above_hull_meV_per_atom": 22, "magnetic_order": "none"}, "run_times": {"this_property": ["The learned potential PET-OMat, first guess at the structure, which DFT may not use (52 atoms): 14 s on 4 vCPUs (AMD EPYC).", "The learned potential PET-OMat, screening and relaxations of candidate slabs, 4 runs: from 5.5 min (at most 128 atoms, 1 face) to 18 min (at most 200 atoms, 7 faces) on 16 vCPUs, summing to 43 min.", "r²SCAN relaxation in a fixed cell, 6 runs (cell with vacuum): from 54 s (156 atoms, 6 k-points, 2 steps) to 6.8 min (156 atoms, 4 k-points, 8 steps) on 16 vCPUs (Intel Xeon), summing to 17 min.", "r²SCAN single point, 8 runs: from 12 s (52 atoms, 3×3×3 k-mesh) to 2.0 min (156 atoms, 4 k-points, cell with vacuum) on 16 vCPUs, summing to 7.0 min.", "r²SCAN single point, 2 runs (52 atoms): 39 s (18 k-points) and 40 s (16 k-points) on 4 vCPUs (Intel Xeon).", "r²SCAN single point with band energies, 4 runs: from 10 s (52 atoms, 16 k-points, bands at 1 k-point) to 10 min (156 atoms, 4 k-points, bands at 14 k-points, cell with vacuum) on 16 vCPUs (Intel Xeon), summing to 18 min.", "r²SCAN single point with band energies (52 atoms, 12 k-points, bands at 1 k-point): 25 s on 4 vCPUs (Intel Xeon).", "HSE06 single point with band energies (52 atoms, 16 k-points, bands at 1 k-point): 50 s on 32 vCPUs (Intel Xeon).", "HSE06 single point (104 atoms, 2 k-points, cell with vacuum): 90 s on 16 vCPUs (Intel Xeon).", "Together these used 23 vCPU-hours.", "These runs were for 3 cuts of its faces together."]}}